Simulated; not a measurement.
{"material": "amorphous Al₀.₈Ba₀.₂O₁.₄ on 4H-SiC", "family": "amorphous insulators on GaN and silicon carbide", "design": {"channel": "4H-SiC", "host": "Al", "guest": "Ba", "share": 0.2, "nitrogen": 0}, "what": "one cell of amorphous Al₀.₈Ba₀.₂O₁.₄", "formula": "Al40Ba10O70", "method": "Quenched from the melt with the learned potential PET-MAD, which also gave the vibrations, and relaxed with its cell in r²SCAN (our DFT code). The gap with vibrations is from one snapshot, so its difference from the gap at rest is noisy. A gap is at Γ. It passes over one filled level for every 20 anions, and up to as many empty ones that are spread over fewer than ten atoms. Our DFT code is version 0.2.0, and VASP is version 6.6.1, in our patched build r10. PET-MAD gives forces in two ways, as the gradient of its energy and by a quicker direct prediction, which needn't agree with it. This cell was quenched with the gradient, and the glasses in the method's own check against measurements with the direct forces. The optical permittivity is from r²SCAN in VASP.", "check_against_measurements": {"summary": "Barriers for holes were compared with 18 photoemission values from three groups, mostly of simple oxides on GaN. A change of insulator within one group's values was 0.63 eV off, against 1.03 eV for predicting no change, but among the metal oxides alone it was hardly better than predicting no change. Barriers for electrons failed the same check (1.6 eV off, no better than no change), and oxynitrides, the interface's own dipole and the other properties are unchecked.", "properties": {"barrier for holes": {"bar": "missed, with an error in a change of 0.63 eV, where 0.5 was allowed and predicting no change gives 1.03", "least_change_taken_as_resolved": "0.65 eV"}}, "failed": {"barrier for electrons": "an error in a change of 1.63 eV, against a bar of 0.50 and 1.60 for predicting no change"}}, "known_limit": "Against 12 measured cases on GaN and SiC, ten of this method's conduction edges were within about 0.8 eV, as often high as low. MgO's was about 3 eV too low, and that of an oxide of Al and Ti 1.5 eV too high. So a change in the barrier for electrons between insulators was no better than predicting none.", "caveats": ["By our own rule, a cell is partly crystallised if its cations' strongest Bragg peak is over half a perfect crystal's. Glassy ones have 0.15 to 0.4 of it, and some lie between.", "The hybrid's gaps of these glasses can miss those of real films by about 2 eV either way. Silica's is 9.9 eV against a measured 8.9 (Afanas'ev and Stesmans, 2000), and MgO's barriers on GaN are 2.3 eV for holes and 0.1 for electrons, against a measured 1.2 and 2.8 (Supardan and colleagues, 2019)."], "quench_ps": 13.8, "partly_crystallised": false, "density_g_cm3": 3.292, "optical_permittivity_zz": 2.598, "gap_ev": {"r2scan": 4.118, "hse06": 5.1, "dielectric_dependent_pbe0": 7.108, "dielectric_dependent_pbe0_with_vibrations": 6.731}, "cations": {"Al": {"anions_around": 4.175, "median_bond_angstrom": 1.774}, "Ba": {"anions_around": 5.9, "median_bond_angstrom": 2.764}}, "largest_force_left_ev_angstrom": 0.046, "structure_from_learned_potential": {"lattice_angstrom": [[12.205, 0.0, 0.0], [0.0, 12.205, 0.0], [0.0, 0.0, 12.205]], "sites_fractional": [["O", 0.1394, 0.942, 0.4335], ["O", 0.9851, 0.5904, 0.9952], ["O", 0.3616, 0.612, 0.1875], ["O", 0.2246, 0.5315, 0.0203], ["Al", 0.1803, 0.1259, 0.664], ["O", 0.0855, 0.5221, 0.2005], ["Al", 0.4372, 0.4178, 0.6087], ["O", 0.5736, 0.6866, 0.0521], ["Al", 0.5226, 0.4117, 0.8134], ["O", 0.5516, 0.8719, 0.4385], ["O", 0.0913, 0.0573, 0.7598], ["O", 0.8491, 0.3977, 0.2475], ["Al", 0.56, 0.6357, 0.6911], ["O", 0.7708, 0.595, 0.1702], ["Al", 0.53, 0.632, 0.9342], ["O", 0.5343, 0.0382, 0.0127], ["Al", 0.3575, 0.2619, 0.7943], ["Al", 0.0415, 0.0393, 0.4814], ["Al", 0.954, 0.0374, 0.7042], ["Al", 0.0258, 0.6402, 0.2604], ["Ba", 0.0335, 0.2978, 0.283], ["Ba", 0.462, 0.363, 0.1152], ["Al", 0.9946, 0.2583, 0.5825], ["Al", 0.4905, 0.034, 0.1462], ["O", 0.1875, 0.0149, 0.0214], ["Al", 0.6005, 0.4536, 0.3913], ["Ba", 0.7296, 0.9389, 0.9475], ["O", 0.9478, 0.8614, 0.3285], ["Al", 0.8219, 0.0941, 0.3884], ["O", 0.3849, 0.3798, 0.886], ["O", 0.3214, 0.8258, 0.4988], ["Al", 0.7128, 0.2574, 0.002], ["O", 0.8089, 0.7596, 0.5047], ["O", 0.7188, 0.5444, 0.4017], ["Ba", 0.0283, 0.7495, 0.5463], ["O", 0.478, 0.5164, 0.7122], ["Al", 0.7041, 0.4737, 0.9185], ["Al", 0.9882, 0.498, 0.6576], ["O", 0.0992, 0.1597, 0.5456], ["O", 0.687, 0.597, 0.6279], ["O", 0.1352, 0.9311, 0.2007], ["O", 0.2993, 0.435, 0.5737], ["Al", 0.8657, 0.6488, 0.0595], ["Al", 0.7689, 0.4835, 0.6828], ["O", 0.9268, 0.5988, 0.3548], ["O", 0.9632, 0.0917, 0.3781], ["O", 0.797, 0.5736, 0.9485], ["O", 0.3904, 0.1408, 0.8606], ["O", 0.9255, 0.307, 0.4666], ["O", 0.9011, 0.4747, 0.7745], ["O", 0.4404, 0.6562, 0.4051], ["Al", 0.0918, 0.8646, 0.3179], ["Ba", 0.2859, 0.9583, 0.8362], ["O", 0.9264, 0.183, 0.6841], ["O", 0.7519, 0.809, 0.275], ["O", 0.5855, 0.9794, 0.2356], ["O", 0.88, 0.5545, 0.5866], ["O", 0.5714, 0.7358, 0.249], ["O", 0.9717, 0.9638, 0.5809], ["Ba", 0.6707, 0.8892, 0.643], ["Al", 0.8224, 0.8493, 0.3957], ["Al", 0.3107, 0.65, 0.0604], ["Ba", 0.0084, 0.2063, 0.9043], ["O", 0.7534, 0.3711, 0.5978], ["Al", 0.8695, 0.8343, 0.1837], ["O", 0.7499, 0.167, 0.4905], ["Al", 0.1203, 0.0684, 0.14], ["O", 0.8425, 0.9897, 0.7765], ["O", 0.0605, 0.3723, 0.6408], ["O", 0.8681, 0.9639, 0.1316], ["O", 0.1076, 0.57, 0.6186], ["O", 0.4439, 0.1576, 0.2176], ["O", 0.5907, 0.6866, 0.8196], ["O", 0.3412, 0.0517, 0.3994], ["Ba", 0.259, 0.5748, 0.4049], ["O", 0.5633, 0.4841, 0.945], ["Al", 0.6129, 0.8619, 0.309], ["Al", 0.0867, 0.5068, 0.0563], ["Al", 0.7453, 0.3014, 0.2403], ["Al", 0.2784, 0.9598, 0.4911], ["O", 0.672, 0.434, 0.7827], ["O", 0.4693, 0.3103, 0.7088], ["O", 0.5926, 0.0368, 0.7863], ["Al", 0.4786, 0.6282, 0.2685], ["Al", 0.4542, 0.7741, 0.488], ["O", 0.2003, 0.1515, 0.2257], ["Al", 0.2455, 0.9073, 0.1048], ["O", 0.2676, 0.021, 0.6215], ["Al", 0.7757, 0.6202, 0.5125], ["O", 0.8013, 0.1651, 0.2549], ["O", 0.6605, 0.3009, 0.1277], ["O", 0.0031, 0.1467, 0.1201], ["Al", 0.1889, 0.4482, 0.6611], ["Al", 0.3222, 0.0888, 0.2631], ["O", 0.2344, 0.2422, 0.7269], ["Al", 0.5278, 0.112, 0.89], ["O", 0.2667, 0.784, 0.0436], ["O", 0.9591, 0.7209, 0.1599], ["Ba", 0.5474, 0.1109, 0.4102], ["O", 0.0254, 0.3939, 0.9857], ["O", 0.7842, 0.773, 0.0691], ["Ba", 0.7176, 0.2005, 0.722], ["O", 0.5153, 0.4133, 0.4939], ["Al", 0.6745, 0.7052, 0.1476], ["O", 0.2071, 0.4803, 0.7951], ["O", 0.5354, 0.4942, 0.2708], ["O", 0.7974, 0.3653, 0.9496], ["Al", 0.8664, 0.1025, 0.1351], ["O", 0.7534, 0.9709, 0.4147], ["Al", 0.8184, 0.5315, 0.2905], ["Al", 0.7817, 0.3063, 0.4782], ["O", 0.1207, 0.7243, 0.3339], ["O", 0.3562, 0.9732, 0.1715], ["O", 0.6811, 0.3303, 0.3678], ["Al", 0.9153, 0.4755, 0.9239], ["O", 0.6, 0.2415, 0.9107], ["O", 0.8004, 0.1462, 0.0144], ["O", 0.385, 0.6147, 0.9349], ["O", 0.5105, 0.7437, 0.6155], ["Al", 0.2985, 0.5003, 0.8958]]}, "structure_after_r2scan": {"lattice_angstrom": [[12.315, -0.262, 0.008], [-0.262, 12.02, -0.093], [0.008, -0.093, 12.18]], "sites_fractional": [["O", 0.1376, 0.9426, 0.4366], ["O", 0.9845, 0.5876, 0.9917], ["O", 0.3662, 0.6158, 0.1931], ["O", 0.224, 0.5314, 0.0227], ["Al", 0.1758, 0.1131, 0.6663], ["O", 0.0811, 0.5198, 0.1963], ["Al", 0.4292, 0.4204, 0.6076], ["O", 0.5857, 0.7043, 0.054], ["Al", 0.5155, 0.4184, 0.8114], ["O", 0.5497, 0.8817, 0.4386], ["O", 0.0845, 0.032, 0.7514], ["O", 0.8495, 0.3971, 0.2548], ["Al", 0.5594, 0.6448, 0.6936], ["O", 0.7721, 0.5926, 0.1685], ["Al", 0.5349, 0.6408, 0.9406], ["O", 0.5297, 0.0309, 0.0117], ["Al", 0.3519, 0.2572, 0.8006], ["Al", 0.0376, 0.0384, 0.4775], ["Al", 0.9468, 0.0267, 0.7007], ["Al", 0.0268, 0.6403, 0.2559], ["Ba", 0.0341, 0.3038, 0.2875], ["Ba", 0.4662, 0.3557, 0.1129], ["Al", 0.9987, 0.2551, 0.5889], ["Al", 0.4909, 0.0319, 0.1473], ["O", 0.1868, 0.0174, 0.0203], ["Al", 0.5982, 0.4454, 0.3929], ["Ba", 0.7171, 0.9251, 0.9448], ["O", 0.9518, 0.8618, 0.3261], ["Al", 0.8231, 0.0896, 0.3811], ["O", 0.3804, 0.3805, 0.8908], ["O", 0.3219, 0.8242, 0.4932], ["Al", 0.7137, 0.2529, 0.0063], ["O", 0.8039, 0.7595, 0.4991], ["O", 0.717, 0.5414, 0.402], ["Ba", 0.0198, 0.7497, 0.5432], ["O", 0.4754, 0.5219, 0.7121], ["Al", 0.7004, 0.4709, 0.919], ["Al", 0.9814, 0.4951, 0.6528], ["O", 0.0997, 0.1569, 0.5494], ["O", 0.6836, 0.5985, 0.6324], ["O", 0.1349, 0.9363, 0.2007], ["O", 0.2934, 0.4419, 0.5731], ["Al", 0.8677, 0.6469, 0.0549], ["Al", 0.7626, 0.4832, 0.6838], ["O", 0.9275, 0.604, 0.3526], ["O", 0.964, 0.0942, 0.3749], ["O", 0.7976, 0.5734, 0.942], ["O", 0.3914, 0.1376, 0.8643], ["O", 0.9273, 0.3093, 0.4784], ["O", 0.8945, 0.4705, 0.7695], ["O", 0.4438, 0.6537, 0.4112], ["Al", 0.0938, 0.8665, 0.3167], ["Ba", 0.2824, 0.9513, 0.836], ["O", 0.9329, 0.1771, 0.6915], ["O", 0.7596, 0.8064, 0.2622], ["O", 0.5873, 0.9809, 0.2334], ["O", 0.8748, 0.5571, 0.5865], ["O", 0.5803, 0.7345, 0.259], ["O", 0.9558, 0.9623, 0.5692], ["Ba", 0.6749, 0.9031, 0.6327], ["Al", 0.8261, 0.8437, 0.3875], ["Al", 0.3128, 0.652, 0.0675], ["Ba", 0.0405, 0.2003, 0.8984], ["O", 0.7458, 0.3668, 0.5989], ["Al", 0.8808, 0.8357, 0.1758], ["O", 0.7544, 0.1575, 0.4886], ["Al", 0.1217, 0.0741, 0.1395], ["O", 0.8327, 0.9786, 0.7695], ["O", 0.0627, 0.3746, 0.6484], ["O", 0.8827, 0.9667, 0.1268], ["O", 0.1003, 0.5759, 0.6176], ["O", 0.4496, 0.159, 0.2188], ["O", 0.588, 0.6994, 0.8229], ["O", 0.3394, 0.0546, 0.3984], ["Ba", 0.2573, 0.5867, 0.4047], ["O", 0.5625, 0.4908, 0.9453], ["Al", 0.6226, 0.8708, 0.3136], ["Al", 0.0843, 0.506, 0.0509], ["Al", 0.7457, 0.2968, 0.244], ["Al", 0.2782, 0.9591, 0.4895], ["O", 0.6643, 0.4319, 0.783], ["O", 0.4546, 0.3136, 0.7097], ["O", 0.5923, 0.0395, 0.7858], ["Al", 0.4836, 0.6258, 0.2751], ["Al", 0.4555, 0.7788, 0.4885], ["O", 0.2072, 0.1589, 0.2237], ["Al", 0.2419, 0.9098, 0.1039], ["O", 0.2693, 0.0181, 0.6221], ["Al", 0.7691, 0.6195, 0.5157], ["O", 0.8063, 0.1637, 0.2514], ["O", 0.6627, 0.2979, 0.1317], ["O", 0.0098, 0.1557, 0.1184], ["Al", 0.1858, 0.4655, 0.6612], ["Al", 0.3238, 0.093, 0.2624], ["O", 0.2227, 0.2236, 0.7507], ["Al", 0.5265, 0.1092, 0.892], ["O", 0.2636, 0.7831, 0.046], ["O", 0.9658, 0.721, 0.1556], ["Ba", 0.5453, 0.1166, 0.4122], ["O", 0.0225, 0.3914, 0.9762], ["O", 0.7958, 0.7721, 0.0635], ["Ba", 0.7281, 0.2015, 0.7368], ["O", 0.5102, 0.4063, 0.4949], ["Al", 0.6846, 0.7109, 0.1545], ["O", 0.2159, 0.4957, 0.7936], ["O", 0.5343, 0.489, 0.2737], ["O", 0.7927, 0.3648, 0.9482], ["Al", 0.8726, 0.1058, 0.1283], ["O", 0.7497, 0.9617, 0.3966], ["Al", 0.8171, 0.533, 0.2909], ["Al", 0.7835, 0.3012, 0.4821], ["O", 0.123, 0.7269, 0.3298], ["O", 0.3542, 0.9744, 0.1722], ["O", 0.6799, 0.322, 0.3721], ["Al", 0.9115, 0.4699, 0.9194], ["O", 0.5996, 0.2397, 0.9185], ["O", 0.7998, 0.1432, 0.0123], ["O", 0.3907, 0.6184, 0.9448], ["O", 0.5125, 0.7502, 0.6155], ["Al", 0.3012, 0.5037, 0.9003]]}, "run_times": ["r²SCAN and HSE06 on the channel's crystal in our DFT code (8 atoms): 8 s on 16 vCPUs (Intel Xeon).", "melt and quench of the insulator on the channel with PET-MAD, 10 runs (288 atoms): 716 to 3,386 s each on 16 vCPUs (AMD EPYC, Intel Xeon).", "r²SCAN relaxation of the stack in our DFT code, 10 runs (384 atoms): 146 to 328 s each on 16 vCPUs (AMD EPYC, Intel Xeon).", "melt, quench and vibrations of the glass with PET-MAD, on its energy's gradient, 6 runs (120 atoms): 2,429 to 3,862 s each on 4 vCPUs (AMD EPYC, Intel Xeon).", "r²SCAN relaxation of the glass in our DFT code, 6 runs (120 atoms): 106 to 213 s each on 16 vCPUs (AMD EPYC, Intel Xeon).", "levels of the glass in our DFT code, once with HSE06 and twice with dielectric-dependent PBE0, 6 runs (120 atoms): 212 to 446 s each on 16 vCPUs (AMD EPYC)."]}